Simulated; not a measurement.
{"material": "HfNi₂Ga on AlN(0001)", "family": "contacts to nitride semiconductors", "design": {"semiconductor": "AlN", "face": "(0001)", "contact": "HfNi2Ga"}, "name": "HfNi₂Ga on AlN(0001)", "semiconductor": "AlN", "semiconductor_face": "(0001)", "contact": "HfNi2Ga", "contact_structure": "relaxed from COD 1523077", "contact_space_group": "Fm-3m", "spin": "none, so any magnetic order is left out", "terminating_element": null, "segregated_element": null, "method": "Periodic cells of alternating semiconductor and contact, each with two interfaces and its own orientation of the contact, which takes the strain. The learned potential PET-MAD chose each cell's endings and arrangement. Our DFT code then relaxed all but the semiconductor's middle in r²SCAN (PAW, 480 eV). A barrier joins r²SCAN's Fermi level to the bulk's HSE06 band edges through the electrostatic potential in that middle, with spin–orbit coupling in the valence edge. It is the named face's, and the interface energy is the mean of that face's and the opposite one's. The interface energy is against the bulk semiconductor and the strained contact, whose strain energy is the learned potential's, at the chemical potentials given, which are in the middle of any range that is left free, and against the pure element for any added atoms. That with no reservoir has each cell at the potentials that favour it least, of those that the two crystals allow. A relaxation has settled once its forces are under 0.12 eV/Å and the next step promises under 0.03 eV, or once they are under 0.35 eV/Å and two steps have gained under 0.03 eV.", "check_against_measurements": {"summary": "This method failed its comparison with measurements on such contacts. Against published electron barriers of 13 contacts on GaN and AlN, it was 1.16 eV off (root mean square), though studies of n-type and p-type layers differ by more than that among themselves. Within one study, the difference between two contacts was 1.00 eV off, which is worse than the 0.42 eV of predicting none. AlGaN₂, BN, most compounds and interface energies are unchecked. That comparison came before the search was made to favour stoichiometric faces, and a rerun of most of its cases was still worse than predicting none. The calculated gaps of GaN and AlN are 3.15 and 5.61 eV, against a measured 3.43 (Liu et al., MRS Proceedings) and 6.02 (Physical Review B 82, 075208, 2010). So these values are this method's, and aren't known to be a real contact's.", "properties": {}}, "notes": ["with one cell, the barrier is that of the arrangement found, and another search could give a different one", "on this polar face the barrier is rough, as the potential's slope in the semiconductor's middle is followed in a straight line to the face", "every interface is clean and at 0 K; the search lets the outer 3 to 4 Å of each crystal mix, which for a reactive metal can take up most or all of the contact, as that may be only 11 Å thick", "the search is short and can miss the lowest arrangement, and the barriers have no image lowering or band bending", "the k-mesh is shifted to leave out the zone's centre, so states at a band's very edge aren't sampled; a negative barrier means that the Fermi level lies in the band, and its size is rough", "VASP supplied the band edges' small steps from the k-mesh to the true extrema, and the spin–orbit shift", "in choosing the cells, any more or less N than a stoichiometric face has was priced at whichever end of the semiconductor's range of chemical potentials favours it least", "the search could add or remove outer atoms, so the element that meets the contact needn't be the one that usually ends this face"], "electron_barrier_eV": 2.5, "hole_barrier_eV": 3.11, "hse06_band_gap_eV": 5.61, "interface_energy_J_per_m2": 1.69, "interface_energy_with_no_reservoir_J_per_m2": 1.79, "values_are": "means over the cells", "cells_without_a_result": 0, "barrier_standard_error_eV": 0.27, "barrier_standard_error_is": "from the 0.27 eV by which such a contact's cells usually scatter", "chemical_potentials_against_the_elements_eV": {"Al": -1.63, "N": -1.63, "Hf": -0.74, "Ni": -0.37, "Ga": -0.74}, "cells": [{"contact_face": "(111)", "contact_strains_percent": [-3.5, -3.5], "area_angstrom2": 58.5, "formula": "Al63Ga16Hf16N63Ni30", "electron_barrier_eV": 2.5, "hole_barrier_eV": 3.11, "interface_energy_J_per_m2": 1.69, "rough_electron_barrier_at_the_opposite_face_eV": 2.28, "k_mesh": [4, 4, 1], "largest_force_eV_per_angstrom": 0.098, "relaxation_settled": true, "thickest_mixed_layer_angstrom": 0.0, "contact_atoms": 62, "contact_atoms_over_3.6_angstrom_from_the_semiconductors": 45, "structure_from_the_learned_potential": {"lattice_angstrom": [[-1.553, 8.069, 0.0], [-6.212, -5.38, 0.0], [0.444, 2.26, 37.801]], "species": ["Ni", "Ni", "Ni", "Ni", "Ga", "Ga", "Ga", "Ga", "Ni", "Ni", "Ni", "Ni", "Hf", "Hf", "Hf", "Ni", "Hf", "N", "N", "N", "N", "N", "N", "N", "Al", "Al", "Al", "Al", "Al", "Al", "Al", "N", "N", "N", "N", "N", "N", "N", "Al", "Al", "Al", "Al", "Al", "Al", "Al", "N", "N", "N", "N", "N", "N", "N", "Al", "Al", "Al", "Al", "Al", "Al", "Al", "N", "N", "N", "N", "N", "N", "N", "Al", "Al", "Al", "Al", "Al", "Al", "Al", "N", "N", "N", "N", "N", "N", "N", "Al", "Al", "Al", "Al", "Al", "Al", "Al", "N", "N", "N", "N", "N", "N", "N", "Al", "Al", "Al", "Al", "Al", "Al", "Al", "N", "N", "N", "N", "N", "N", "N", "Al", "Al", "Al", "Al", "Al", "Al", "Al", "N", "N", "N", "N", "N", "N", "N", "Al", "Al", "Al", "Al", "Al", "Al", "Al", "N", "N", "N", "N", "N", "N", "N", "Al", "Al", "Al", "Al", "Al", "Al", "Al", "Ni", "Ga", "Ni", "Ni", "Ni", "Ga", "Ga", "Ga", "Ni", "Hf", "Hf", "Hf", "Hf", "Ni", "Ni", "Ni", "Ni", "Ga", "Ga", "Ga", "Ga", "Ni", "Ni", "Ni", "Ni", "Hf", "Hf", "Hf", "Hf", "Ni", "Ni", "Ni", "Ni", "Ga", "Ga", "Ga", "Ga", "Ni", "Ni", "Ni", "Ni", "Hf", "Hf", "Hf", "Hf"], "cartesian_positions_angstrom": [[-4.378, -3.167, -15.382], [-1.969, 3.548, -15.181], [-1.223, -0.533, -14.519], [-5.117, 0.872, -14.473], [-3.624, 5.285, -14.535], [-2.774, 1.375, -14.172], [-5.86, -1.383, -14.312], [-6.619, 2.728, -14.089], [-6.602, -3.551, -13.596], [-3.524, -0.918, -13.49], [-1.194, 5.81, -13.416], [-4.295, 3.199, -13.496], [-4.361, -3.033, -12.427], [-1.93, 3.442, -12.39], [-1.377, 0.058, -12.024], [-3.384, 5.604, -12.199], [-4.774, 0.937, -11.943], [-3.077, 0.063, -10.351], [-6.106, 0.054, -10.359], [-4.687, 2.568, -10.315], [-1.568, 2.762, -10.344], [-4.64, -2.754, -10.324], [-0.13, -0.006, -10.25], [-3.095, 5.364, -10.245], [-6.238, -3.569, -9.703], [-4.613, -0.948, -9.697], [-4.624, 4.394, -9.712], [-6.299, 1.823, -9.649], [-1.484, 4.564, -9.677], [-3.083, 1.834, -9.632], [-1.612, -0.967, -9.536], [-6.218, -3.578, -7.81], [-4.644, -0.904, -7.815], [-6.235, 1.798, -7.776], [-4.653, 4.46, -7.811], [-1.53, 4.498, -7.799], [-3.094, 1.8, -7.767], [-1.576, -0.909, -7.709], [-4.651, -2.702, -7.191], [-1.54, 2.703, -7.166], [-6.198, 0.003, -7.169], [-3.108, 5.352, -7.155], [-4.667, 2.685, -7.168], [-0.011, 0.014, -7.155], [-3.121, 0.007, -7.142], [-4.657, -2.691, -5.299], [-6.208, -0.003, -5.287], [-3.114, 0.003, -5.27], [-4.662, 2.687, -5.285], [-0.0, 0.004, -5.276], [-1.549, 2.693, -5.285], [-3.106, 5.369, -5.277], [-6.209, -3.584, -4.671], [-1.55, 4.482, -4.67], [-4.66, -0.901, -4.669], [-6.212, 1.792, -4.672], [-1.555, -0.899, -4.674], [-3.106, 1.798, -4.67], [-4.662, 4.479, -4.672], [-6.212, -3.586, -2.781], [-1.553, 4.483, -2.781], [-4.659, -0.897, -2.781], [-6.212, 1.793, -2.781], [-1.553, -0.897, -2.781], [-3.106, 1.793, -2.781], [-4.659, 4.483, -2.781], [-4.659, -2.69, -2.193], [-6.212, 0.0, -2.193], [-3.106, 0.0, -2.193], [-4.659, 2.69, -2.193], [0.0, 0.0, -2.193], [-1.553, 2.69, -2.193], [-3.106, 5.38, -2.193], [-4.659, -2.69, -0.294], [-6.212, 0.0, -0.294], [-3.106, 0.0, -0.294], [-4.659, 2.69, -0.294], [0.0, 0.0, -0.294], [-1.553, 2.69, -0.294], [-3.106, 5.38, -0.294], [-6.212, -3.586, 0.294], [-1.553, 4.483, 0.294], [-4.659, -0.897, 0.294], [-6.212, 1.793, 0.294], [-1.553, -0.897, 0.294], [-3.106, 1.793, 0.294], [-4.659, 4.483, 0.294], [-6.212, -3.586, 2.193], [-1.553, 4.483, 2.193], [-4.659, -0.897, 2.193], [-6.212, 1.793, 2.193], [-1.553, -0.897, 2.193], [-3.106, 1.793, 2.193], [-4.659, 4.483, 2.193], [-4.659, -2.69, 2.781], [-6.212, 0.0, 2.781], [-3.106, 0.0, 2.781], [-4.659, 2.69, 2.781], [0.0, 0.0, 2.781], [-1.553, 2.69, 2.781], [-3.106, 5.38, 2.781], [-4.659, -2.688, 4.691], [-6.213, 0.001, 4.685], [-3.106, 0.0, 4.686], [-4.658, 2.689, 4.697], [-0.0, 0.0, 4.688], [-1.556, 2.687, 4.687], [-3.103, 5.382, 4.694], [-6.214, -3.587, 5.256], [-1.548, 4.478, 5.256], [-4.659, -0.891, 5.26], [-6.216, 1.792, 5.261], [-1.555, -0.891, 5.263], [-3.104, 1.788, 5.267], [-4.658, 4.486, 5.259], [-6.215, -3.587, 7.165], [-4.662, -0.886, 7.173], [-6.219, 1.793, 7.179], [-1.542, 4.472, 7.168], [-1.559, -0.886, 7.184], [-4.655, 4.49, 7.184], [-3.104, 1.782, 7.194], [-3.08, 5.384, 7.712], [-4.661, 2.688, 7.712], [-4.674, -2.677, 7.715], [-0.004, 0.011, 7.74], [-6.213, -0.002, 7.75], [-1.546, 2.684, 7.745], [-3.119, -0.012, 7.772], [-3.047, 5.383, 9.636], [-4.677, -2.671, 9.629], [-4.657, 2.701, 9.638], [-0.021, 0.017, 9.672], [-6.22, 0.015, 9.674], [-1.549, 2.666, 9.68], [-3.134, -0.023, 9.742], [-4.635, 4.545, 10.105], [-6.231, 1.814, 10.242], [-1.551, -0.923, 10.253], [-1.521, 4.461, 10.312], [-3.108, 1.782, 10.221], [-6.208, -3.578, 10.31], [-4.718, -0.914, 10.366], [-4.586, 2.91, 11.799], [-4.569, -3.213, 12.429], [-3.806, 5.384, 12.405], [-6.996, 2.61, 12.563], [-6.219, -1.415, 12.517], [-2.38, 3.414, 12.687], [-5.309, 0.822, 12.734], [-1.607, -0.409, 12.833], [-3.103, 1.313, 13.679], [-3.928, -1.148, 14.148], [-0.55, 1.817, 14.074], [-1.542, 5.739, 13.948], [-4.747, 3.24, 14.284], [-2.335, 3.496, 15.255], [-5.383, 0.859, 15.302], [-1.612, -0.435, 15.324], [-4.656, -3.174, 15.533], [-7.005, 2.628, 16.027], [-3.898, 5.372, 16.173], [-6.183, -1.368, 16.08], [-3.138, 1.284, 16.177], [-1.559, 5.78, 16.442], [-4.657, 3.081, 16.93], [-0.804, 1.747, 16.698], [-3.887, -0.918, 16.996], [-2.251, 3.64, 17.852], [-5.627, 0.856, 17.977], [-1.416, -0.542, 17.962], [-4.758, -3.236, 18.008], [-7.011, 2.633, 19.357], [-3.922, 5.349, 19.06], [-6.212, -1.378, 19.152], [-3.143, 1.297, 18.815], [-1.583, 5.808, 19.974], [-4.668, 3.043, 19.703], [-0.856, 1.698, 19.759], [-3.868, -0.868, 19.798], [-2.357, 3.55, 20.32], [-5.481, 0.798, 20.775], [-1.602, -0.523, 20.762], [-4.657, -3.134, 20.504], [-3.1, 1.518, 21.686], [-6.34, -1.583, 21.67], [-3.938, 5.132, 21.687], [-6.9, 2.824, 21.849]]}, "structure_relaxed_in_r2scan": {"lattice_angstrom": [[-1.553, 8.069, 0.0], [-6.212, -5.38, 0.0], [0.402, 2.247, 37.736]], "species": ["Ni", "Ni", "Ni", "Ni", "Ga", "Ga", "Ga", "Ga", "Ni", "Ni", "Ni", "Ni", "Hf", "Hf", "Hf", "Ni", "Hf", "N", "N", "N", "N", "N", "N", "N", "Al", "Al", "Al", "Al", "Al", "Al", "Al", "N", "N", "N", "N", "N", "N", "N", "Al", "Al", "Al", "Al", "Al", "Al", "Al", "N", "N", "N", "N", "N", "N", "N", "Al", "Al", "Al", "Al", "Al", "Al", "Al", "N", "N", "N", "N", "N", "N", "N", "Al", "Al", "Al", "Al", "Al", "Al", "Al", "N", "N", "N", "N", "N", "N", "N", "Al", "Al", "Al", "Al", "Al", "Al", "Al", "N", "N", "N", "N", "N", "N", "N", "Al", "Al", "Al", "Al", "Al", "Al", "Al", "N", "N", "N", "N", "N", "N", "N", "Al", "Al", "Al", "Al", "Al", "Al", "Al", "N", "N", "N", "N", "N", "N", "N", "Al", "Al", "Al", "Al", "Al", "Al", "Al", "N", "N", "N", "N", "N", "N", "N", "Al", "Al", "Al", "Al", "Al", "Al", "Al", "Ni", "Ga", "Ni", "Ni", "Ni", "Ga", "Ga", "Ga", "Ni", "Hf", "Hf", "Hf", "Hf", "Ni", "Ni", "Ni", "Ni", "Ga", "Ga", "Ga", "Ga", "Ni", "Ni", "Ni", "Ni", "Hf", "Hf", "Hf", "Hf", "Ni", "Ni", "Ni", "Ni", "Ga", "Ga", "Ga", "Ga", "Ni", "Ni", "Ni", "Ni", "Hf", "Hf", "Hf", "Hf"], "cartesian_positions_angstrom": [[-4.359, -3.188, -15.306], [-1.943, 3.496, -15.124], [-1.194, -0.573, -14.435], [-5.085, 0.837, -14.514], [-3.589, 5.251, -14.485], [-2.754, 1.34, -14.183], [-5.837, -1.404, -14.296], [-6.591, 2.688, -14.109], [-6.563, -3.588, -13.588], [-3.502, -0.946, -13.458], [-1.138, 5.779, -13.383], [-4.281, 3.156, -13.49], [-4.338, -3.07, -12.399], [-1.895, 3.392, -12.379], [-1.408, 0.098, -11.99], [-3.308, 5.632, -12.147], [-4.765, 0.926, -11.982], [-3.071, 0.058, -10.292], [-6.108, 0.052, -10.316], [-4.694, 2.581, -10.272], [-1.569, 2.766, -10.308], [-4.63, -2.751, -10.3], [-0.131, -0.002, -10.217], [-3.099, 5.37, -10.192], [-6.234, -3.565, -9.71], [-4.613, -0.938, -9.7], [-4.621, 4.393, -9.698], [-6.294, 1.822, -9.653], [-1.482, 4.57, -9.678], [-3.093, 1.835, -9.635], [-1.612, -0.962, -9.525], [-6.215, -3.575, -7.789], [-4.643, -0.906, -7.789], [-6.238, 1.799, -7.752], [-4.655, 4.461, -7.779], [-1.531, 4.495, -7.774], [-3.094, 1.803, -7.744], [-1.574, -0.906, -7.68], [-4.651, -2.7, -7.191], [-1.539, 2.704, -7.173], [-6.197, 0.002, -7.181], [-3.106, 5.352, -7.161], [-4.668, 2.682, -7.177], [-0.01, 0.017, -7.162], [-3.121, 0.01, -7.149], [-4.656, -2.691, -5.284], [-6.206, -0.001, -5.278], [-3.114, 0.003, -5.259], [-4.661, 2.687, -5.275], [-0.001, 0.006, -5.265], [-1.549, 2.693, -5.273], [-3.104, 5.369, -5.266], [-6.209, -3.583, -4.68], [-1.547, 4.483, -4.679], [-4.661, -0.9, -4.678], [-6.212, 1.793, -4.682], [-1.555, -0.899, -4.685], [-3.106, 1.798, -4.68], [-4.661, 4.478, -4.681], [-6.212, -3.586, -2.781], [-1.553, 4.483, -2.781], [-4.659, -0.897, -2.781], [-6.212, 1.793, -2.781], [-1.553, -0.897, -2.781], [-3.106, 1.793, -2.781], [-4.659, 4.483, -2.781], [-4.659, -2.69, -2.193], [-6.212, 0.0, -2.193], [-3.106, 0.0, -2.193], [-4.659, 2.69, -2.193], [0.0, 0.0, -2.193], [-1.553, 2.69, -2.193], [-3.106, 5.38, -2.193], [-4.659, -2.69, -0.294], [-6.212, 0.0, -0.294], [-3.106, 0.0, -0.294], [-4.659, 2.69, -0.294], [0.0, 0.0, -0.294], [-1.553, 2.69, -0.294], [-3.106, 5.38, -0.294], [-6.212, -3.586, 0.294], [-1.553, 4.483, 0.294], [-4.659, -0.897, 0.294], [-6.212, 1.793, 0.294], [-1.553, -0.897, 0.294], [-3.106, 1.793, 0.294], [-4.659, 4.483, 0.294], [-6.212, -3.586, 2.193], [-1.553, 4.483, 2.193], [-4.659, -0.897, 2.193], [-6.212, 1.793, 2.193], [-1.553, -0.897, 2.193], [-3.106, 1.793, 2.193], [-4.659, 4.483, 2.193], [-4.659, -2.69, 2.781], [-6.212, 0.0, 2.781], [-3.106, 0.0, 2.781], [-4.659, 2.69, 2.781], [0.0, 0.0, 2.781], [-1.553, 2.69, 2.781], [-3.106, 5.38, 2.781], [-4.657, -2.687, 4.68], [-6.211, 0.002, 4.677], [-3.105, 0.001, 4.676], [-4.657, 2.69, 4.684], [-0.001, 0.0, 4.679], [-1.556, 2.687, 4.678], [-3.104, 5.382, 4.682], [-6.212, -3.585, 5.266], [-1.549, 4.48, 5.265], [-4.657, -0.891, 5.271], [-6.214, 1.794, 5.27], [-1.556, -0.892, 5.275], [-3.104, 1.788, 5.278], [-4.657, 4.486, 5.27], [-6.212, -3.581, 7.159], [-4.658, -0.888, 7.167], [-6.216, 1.798, 7.168], [-1.542, 4.473, 7.159], [-1.561, -0.888, 7.177], [-4.652, 4.491, 7.172], [-3.105, 1.783, 7.184], [-3.08, 5.382, 7.742], [-4.659, 2.692, 7.745], [-4.666, -2.678, 7.745], [-0.004, 0.012, 7.756], [-6.212, 0.001, 7.764], [-1.549, 2.685, 7.768], [-3.118, -0.009, 7.802], [-3.038, 5.386, 9.636], [-4.662, -2.669, 9.637], [-4.657, 2.709, 9.638], [-0.021, 0.023, 9.654], [-6.223, 0.022, 9.655], [-1.549, 2.663, 9.675], [-3.134, -0.022, 9.741], [-4.621, 4.553, 10.172], [-6.239, 1.814, 10.26], [-1.542, -0.919, 10.283], [-1.514, 4.462, 10.343], [-3.106, 1.786, 10.264], [-6.201, -3.578, 10.319], [-4.727, -0.909, 10.387], [-4.605, 2.862, 11.834], [-4.62, -3.293, 12.478], [-3.873, 5.297, 12.522], [-7.025, 2.53, 12.583], [-6.231, -1.477, 12.493], [-2.392, 3.36, 12.678], [-5.332, 0.767, 12.705], [-1.645, -0.498, 12.819], [-3.129, 1.255, 13.639], [-3.982, -1.189, 14.154], [-0.596, 1.728, 14.083], [-1.541, 5.673, 13.94], [-4.774, 3.158, 14.294], [-2.348, 3.424, 15.231], [-5.409, 0.796, 15.301], [-1.639, -0.497, 15.302], [-4.697, -3.247, 15.496], [-7.039, 2.564, 16.082], [-3.924, 5.298, 16.158], [-6.225, -1.442, 16.119], [-3.155, 1.228, 16.189], [-1.593, 5.709, 16.441], [-4.693, 3.009, 16.905], [-0.826, 1.674, 16.717], [-3.919, -0.996, 16.938], [-2.314, 3.564, 17.839], [-5.632, 0.79, 17.968], [-1.478, -0.611, 17.949], [-4.756, -3.289, 17.986], [-7.042, 2.583, 19.283], [-3.958, 5.288, 19.017], [-6.247, -1.455, 19.065], [-3.178, 1.224, 18.888], [-1.606, 5.742, 19.93], [-4.7, 2.996, 19.689], [-0.872, 1.655, 19.698], [-3.917, -0.956, 19.783], [-2.385, 3.503, 20.333], [-5.508, 0.753, 20.714], [-1.619, -0.571, 20.693], [-4.694, -3.215, 20.498], [-3.106, 1.442, 21.65], [-6.345, -1.63, 21.625], [-3.962, 5.123, 21.643], [-6.956, 2.76, 21.81]]}}], "notes_on_the_results": {"notes": ["the search could add or remove atoms at the chemical potentials given, as if from a reservoir, and the interface energy includes what that gained; had the two crystals been their only source, with pure elements left over, the same cells would give 1.79 J/m², or less if those elements reacted in turn"]}, "run_times": ["structure search with the learned potential PET-MAD (188 atoms): 763 s on 16 vCPUs (Intel Xeon).", "r²SCAN relaxation in our DFT code (188 atoms): 875 s on 16 vCPUs (Intel Xeon).", "r²SCAN single point in our DFT code (188 atoms): 2,930 s on 16 vCPUs (Intel Xeon)."]}